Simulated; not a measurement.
{"material": "amorphous SiO₂/largely crystalline HfO₂ with an oxide layer of 75% Ho and 25% Gd", "family": "dipole layers between amorphous silica and largely crystalline hafnia", "design": {"dopant": "Ho", "codopant": "Gd", "share": 25}, "added_cations_1e14_per_cm2": {"Gd": 1.81, "Ho": 5.44}, "method": "Learned potentials made this structure. NEP89 quenched the two films, and PET-MAD relaxed them, and then, with every mass set to 25 u, melted the middle of the stack at 5000 K, held it at 3200 K for 4.5 ps, cooled it to 1400 K in 9 ps and then to 100 K, and relaxed it. r²SCAN in VASP at 420 eV (PAW, Γ point, dipole correction) then relaxed it for up to 12 steps, towards 0.12 eV/Å. Atoms tagged 0 stayed where the potentials put them, and those tagged 2 moved as one body. A threshold shift is the vacuum step of a blank, which is the same stack with a layer of HfO₂, less this stack's. The learned potential is poor for open 4f shells, so it melted Y in place of Gd, and only the DFT relaxation tells the two apart. There Gd is trivalent, with its 4f electrons held in the core, so their levels are left out of the gap. The learned potential is poor for open 4f shells, so it melted Y in place of Ho, and only the DFT relaxation tells the two apart. There Ho is trivalent, with its 4f electrons held in the core, so their levels are left out of the gap. Our DFT code has no PAW file of Eu, Gd or Yb with 4f in the core, so VASP calculated these cells. The undoped ones are our DFT code's.", "check_against_measurements": "This method missed its check: for six elements, differences between mean shifts were 0.32 V off, where 0.25 was allowed and predicting no change gives 0.44. That supports a large change's direction, and not its size. The other quantities are unchecked. Measured with Gd alone, in other stacks: about −0.35 V from a cap of unknown dose, though +0.11 V without the gate's silicon overlayer (Caraveo-Frescas et al., Applied Physics Letters, 2012). No measured shift was compared for Ho.", "limits": "There is no silicon channel, gate metal or fixed charge, and the layer was put at the interface by hand. The potentials have no explicit long-range electrostatics. PET-MAD's energies favour large dipoles more than r²SCAN's do, so it probably exaggerates differences between layers. The slab's free faces can set its gap. The melt's height is fixed by an assumed volume for each oxide, which the added thickness mostly repeats.", "note": "This is one small glass. Its step scatters from glass to glass by 0.6 to 1.2 V, depending on the layer, so only the mean of many is a prediction. A state's shares are of its weight inside VASP's PAW spheres, and another division would give other shares.", "caution": "Some of these results are doubtful; see the notes after them.", "zero_of_the_shifts": "The blank only adds HfO₂ to HfO₂, which should shift nothing, yet its vacuum step lies 0.26 ± 0.05 V from that of the stack with no layer, for an unknown cause. So the zero of these shifts is unsure by about that much, and those from the blank were mostly more negative than the measured ones. This layer's mean shift is negative from the blank and positive from the stack with no layer, so the calculation doesn't show which way it moves a threshold.", "threshold_shift_of_all_cells_V": {"mean": -0.245, "standard_error": 0.076, "cells": 127, "mean_from_the_stack_with_no_layer": 0.015}, "r2SCAN": {"vacuum_step_hafnia_less_silica_eV": -0.795, "slab_gap_eV": 3.849, "highest_filled_state_shares": {"O": 0.9, "Si": 0.0, "Hf": 0.08, "Gd": 0.0, "Ho": 0.02}, "lowest_empty_state_shares": {"O": 0.16, "Si": 0.0, "Hf": 0.83, "Gd": 0.0, "Ho": 0.01}, "threshold_shift_V": 0.027, "largest_force_left_eV_per_angstrom": 0.391, "dopants": {"Gd": {"effective_coordination_number": 4.46, "oxygen_bond_angstrom": 2.222, "share_of_its_oxygens_on_Si": 0.5, "share_of_its_oxygens_on_Hf": 0.38}, "Ho": {"effective_coordination_number": 5.54, "oxygen_bond_angstrom": 2.277, "share_of_its_oxygens_on_Si": 0.59, "share_of_its_oxygens_on_Hf": 0.55}}, "Si_O_Si_bridges": 38, "oxygens_on_one_Si": 20, "O_O_bonds": 0}, "structure_from_the_learned_potentials": {"cell_angstrom": [10.5, 10.5, 29.0], "elements": "O Si Si O O Si Si O O Si O O O O O O Si Si O O O O O Si O O O O O Si O O Si Si Si O O O O O Si O Si O O Si O Si O O O O O O Si Si Si O Si O Si O O O O O Si Si Si O O O O O Hf O O O O O Hf O Hf O Hf O O O O Hf O O O O O Hf O Hf Hf O Hf O O Hf Hf O O O O Hf O O Hf O O Hf Hf O Hf Hf O Hf Hf O O O Hf O O O O Hf O Hf O O Hf Hf O O O O O O Gd O Gd Ho O O O O Ho O Ho O Ho Ho O O O Ho O O", "tags": "10001001011011011111001100001111101001110010110010011001110010110010011122221221212122121122222112222121121211221221121211111121211221122211111111111111111111111111", "positions_angstrom": [[0.932, 2.371, 10.734], [0.858, 0.258, 6.476], [0.683, 7.931, 6.128], [0.767, 7.976, 7.758], [8.991, 5.862, 16.357], [5.648, 7.048, 6.382], [1.409, 3.101, 6.541], [3.509, 7.447, 12.208], [6.904, 7.275, 5.33], [6.238, 1.181, 16.719], [1.017, 7.991, 12.154], [8.52, 2.298, 8.003], [6.238, 10.19, 17.451], [6.82, 10.37, 11.944], [2.857, 6.079, 7.848], [4.413, 9.95, 11.192], [2.017, 6.762, 11.872], [9.67, 7.106, 15.582], [9.501, 6.844, 11.192], [2.249, 9.237, 9.841], [10.346, 3.455, 6.283], [1.143, 9.414, 5.594], [2.192, 0.131, 12.142], [10.109, 8.355, 11.407], [4.306, 6.373, 5.726], [8.108, 4.556, 6.782], [7.948, 8.412, 7.415], [8.141, 2.042, 5.53], [9.461, 9.52, 12.31], [8.122, 3.009, 9.435], [1.138, 1.492, 16.823], [1.933, 6.392, 10.289], [4.89, 6.667, 11.656], [8.178, 8.204, 5.794], [5.931, 9.417, 10.954], [1.36, 10.481, 7.999], [1.685, 6.778, 5.6], [3.094, 1.346, 9.843], [6.394, 9.468, 9.429], [1.847, 5.437, 12.752], [8.206, 0.493, 6.084], [6.148, 6.028, 7.531], [7.107, 1.544, 11.985], [6.993, 0.261, 7.179], [2.288, 0.083, 15.132], [2.91, 10.465, 10.686], [1.627, 2.932, 8.128], [8.802, 3.104, 6.607], [10.203, 9.078, 9.921], [5.395, 8.51, 7.112], [6.852, 3.969, 9.033], [9.257, 4.069, 10.02], [4.494, 6.131, 10.162], [9.749, 0.4, 6.598], [2.838, 5.842, 6.254], [2.103, 2.668, 9.664], [8.69, 5.587, 10.484], [5.331, 5.653, 12.822], [6.639, 9.308, 7.847], [1.596, 1.596, 5.908], [0.985, 1.12, 15.236], [2.412, 4.269, 5.968], [5.982, 7.906, 11.564], [7.673, 1.887, 10.496], [9.667, 7.594, 5.604], [8.064, 9.692, 5.089], [3.088, 5.62, 9.433], [0.899, 9.18, 8.849], [7.376, 5.182, 8.099], [8.252, 6.179, 9.03], [5.893, 9.266, 14.669], [3.003, 4.044, 9.839], [4.522, 6.564, 22.1], [4.192, 8.313, 23.911], [3.043, 10.064, 23.485], [7.001, 4.814, 23.864], [9.28, 2.92, 17.123], [9.445, 8.317, 23.908], [7.043, 10.067, 21.905], [3.669, 9.563, 17.322], [0.38, 1.314, 22.378], [2.71, 4.844, 19.755], [5.636, 4.813, 22.386], [8.022, 4.91, 19.014], [3.046, 3.063, 23.482], [1.748, 4.819, 23.861], [4.748, 1.456, 16.032], [7.049, 6.558, 21.903], [5.767, 4.812, 20.232], [9.918, 8.464, 18.65], [4.519, 3.064, 22.092], [4.518, 10.067, 22.1], [9.771, 6.567, 22.095], [1.747, 1.314, 23.851], [9.444, 4.819, 23.911], [2.209, 9.873, 19.881], [2.698, 6.686, 17.668], [8.299, 6.564, 23.488], [5.634, 1.316, 22.389], [9.442, 1.31, 23.906], [8.298, 3.065, 23.493], [8.184, 7.864, 19.279], [1.794, 3.068, 21.898], [2.232, 2.895, 19.778], [3.152, 1.013, 17.187], [7.05, 3.064, 21.906], [3.182, 1.03, 19.239], [9.77, 3.068, 22.102], [0.802, 1.229, 20.188], [9.963, 1.616, 18.591], [9.764, 10.064, 22.09], [7.003, 8.314, 23.856], [1.031, 4.706, 14.421], [1.794, 10.061, 21.898], [1.798, 6.564, 21.898], [6.829, 3.086, 19.669], [6.621, 6.598, 19.486], [4.188, 1.318, 23.91], [2.812, 4.784, 17.042], [3.046, 6.563, 23.486], [0.49, 3.495, 19.058], [5.218, 8.572, 16.525], [2.047, 6.709, 19.698], [6.489, 2.368, 17.78], [0.218, 6.418, 18.733], [8.595, 7.657, 14.474], [0.385, 4.818, 22.384], [1.054, 2.45, 14.234], [1.751, 8.316, 23.855], [8.54, 2.11, 19.774], [3.233, 8.238, 19.95], [8.298, 10.063, 23.487], [7.0, 1.318, 23.866], [9.692, 4.792, 17.949], [5.857, 8.284, 20.294], [4.191, 4.81, 23.905], [0.384, 8.318, 22.38], [5.632, 8.315, 22.386], [0.968, 4.561, 16.509], [5.882, 1.388, 20.294], [3.2, 3.032, 17.88], [1.224, 9.581, 18.162], [10.04, 8.319, 16.598], [0.617, 8.386, 20.314], [4.958, 3.744, 13.86], [10.102, 0.463, 14.725], [8.58, 2.818, 15.056], [8.053, 9.886, 14.127], [3.674, 8.037, 15.194], [5.786, 2.246, 12.516], [9.074, 10.299, 18.614], [8.405, 1.602, 12.984], [1.901, 8.348, 16.399], [9.613, 4.514, 13.939], [7.718, 5.739, 13.584], [5.863, 7.075, 17.652], [3.834, 9.467, 13.657], [7.037, 10.057, 19.655], [3.229, 4.489, 15.137], [0.655, 6.736, 14.976], [6.848, 4.091, 14.678], [0.17, 1.165, 12.332], [7.342, 1.07, 15.531], [7.589, 5.243, 11.568]]}, "structure_after_r2SCAN": {"cell_angstrom": [10.5, 10.5, 29.0], "elements": "O Si Si O O Si Si O O Si O O O O O O Si Si O O O O O Si O O O O O Si O O Si Si Si O O O O O Si O Si O O Si O Si O O O O O O Si Si Si O Si O Si O O O O O Si Si Si O O O O O Hf O O O O O Hf O Hf O Hf O O O O Hf O O O O O Hf O Hf Hf O Hf O O Hf Hf O O O O Hf O O Hf O O Hf Hf O Hf Hf O Hf Hf O O O Hf O O O O Hf O Hf O O Hf Hf O O O O O O Gd O Gd Ho O O O O Ho O Ho O Ho Ho O O O Ho O O", "tags": "10001001011011011111001100001111101001110010110010011001110010110010011122221221212122121122222112222121121211221221121211111121211221122211111111111111111111111111", "positions_angstrom": [[0.864, 2.301, 10.664], [0.858, 0.258, 6.476], [0.683, 7.931, 6.128], [0.767, 7.976, 7.758], [8.67, 5.804, 16.05], [5.648, 7.048, 6.382], [1.409, 3.101, 6.541], [3.446, 7.421, 12.145], [6.904, 7.275, 5.33], [5.951, 1.142, 16.392], [0.992, 8.027, 12.127], [8.52, 2.298, 8.003], [5.886, 10.181, 17.175], [6.775, 10.299, 11.9], [2.857, 6.079, 7.848], [4.374, 9.915, 11.141], [1.947, 6.766, 11.811], [9.394, 7.047, 15.309], [9.53, 6.816, 11.142], [2.256, 9.225, 9.807], [10.346, 3.455, 6.283], [1.143, 9.414, 5.594], [2.141, 0.154, 12.067], [10.067, 8.338, 11.382], [4.306, 6.373, 5.726], [8.108, 4.556, 6.782], [7.948, 8.412, 7.415], [8.141, 2.042, 5.53], [9.389, 9.499, 12.26], [8.085, 2.982, 9.436], [0.862, 1.477, 16.674], [1.878, 6.424, 10.222], [4.823, 6.615, 11.627], [8.178, 8.204, 5.794], [5.879, 9.344, 10.934], [1.36, 10.481, 7.999], [1.685, 6.778, 5.6], [3.097, 1.362, 9.821], [6.383, 9.428, 9.422], [1.712, 5.423, 12.637], [8.206, 0.493, 6.084], [6.148, 6.028, 7.531], [7.005, 1.48, 11.877], [6.993, 0.261, 7.179], [2.028, 0.098, 14.952], [2.894, 10.472, 10.635], [1.627, 2.932, 8.128], [8.802, 3.104, 6.607], [10.197, 9.104, 9.912], [5.395, 8.51, 7.112], [6.852, 3.969, 9.033], [9.181, 4.014, 10.133], [4.454, 6.097, 10.127], [9.749, 0.4, 6.598], [2.838, 5.842, 6.254], [2.071, 2.655, 9.659], [8.659, 5.584, 10.487], [5.179, 5.569, 12.79], [6.639, 9.308, 7.847], [1.596, 1.596, 5.908], [0.698, 1.082, 15.102], [2.412, 4.269, 5.968], [5.922, 7.843, 11.541], [7.536, 1.803, 10.375], [9.667, 7.594, 5.604], [8.064, 9.692, 5.089], [3.041, 5.612, 9.423], [0.899, 9.18, 8.849], [7.376, 5.182, 8.099], [8.328, 6.135, 8.984], [5.663, 9.181, 14.52], [2.925, 4.048, 9.869], [4.117, 6.535, 21.73], [3.787, 8.284, 23.541], [2.638, 10.035, 23.115], [6.596, 4.785, 23.495], [8.974, 2.881, 16.901], [9.04, 8.288, 23.538], [6.639, 10.038, 21.536], [3.346, 9.572, 17.094], [-0.025, 1.285, 22.009], [2.312, 4.828, 19.269], [5.232, 4.784, 22.017], [7.687, 4.856, 18.733], [2.642, 3.034, 23.113], [1.344, 4.79, 23.491], [4.474, 1.438, 15.666], [6.644, 6.529, 21.534], [5.391, 4.773, 19.882], [9.548, 8.445, 18.32], [4.115, 3.035, 21.722], [4.113, 10.038, 21.731], [9.366, 6.538, 21.726], [1.342, 1.285, 23.481], [9.039, 4.79, 23.542], [1.845, 9.848, 19.545], [2.339, 6.735, 17.378], [7.895, 6.535, 23.118], [5.23, 1.287, 22.02], [9.037, 1.281, 23.537], [7.893, 3.036, 23.124], [7.85, 7.834, 19.013], [1.389, 3.039, 21.529], [1.861, 2.86, 19.45], [2.901, 1.012, 16.914], [6.645, 3.036, 21.537], [2.814, 1.014, 18.962], [9.365, 3.039, 21.733], [0.44, 1.19, 19.852], [9.579, 1.565, 18.336], [9.359, 10.035, 21.72], [6.598, 8.285, 23.487], [0.801, 4.687, 14.244], [1.389, 10.032, 21.528], [1.394, 6.534, 21.529], [6.464, 3.045, 19.343], [6.302, 6.563, 19.206], [3.784, 1.29, 23.541], [2.498, 4.791, 16.881], [2.641, 6.534, 23.116], [0.083, 3.48, 18.838], [4.888, 8.526, 16.323], [1.664, 6.717, 19.369], [6.17, 2.34, 17.445], [-0.153, 6.406, 18.403], [8.341, 7.596, 14.183], [-0.02, 4.789, 22.014], [0.741, 2.394, 14.069], [1.346, 8.287, 23.486], [8.13, 1.988, 19.495], [2.85, 8.216, 19.678], [7.893, 10.034, 23.117], [6.595, 1.289, 23.496], [9.361, 4.759, 17.682], [5.497, 8.268, 19.936], [3.786, 4.781, 23.536], [-0.021, 8.289, 22.01], [5.227, 8.286, 22.017], [0.667, 4.534, 16.307], [5.492, 1.362, 19.938], [2.906, 2.989, 17.595], [0.86, 9.511, 17.846], [9.685, 8.299, 16.29], [0.239, 8.363, 19.973], [4.739, 3.587, 13.823], [9.83, 0.384, 14.651], [8.412, 2.744, 14.817], [7.883, 9.792, 13.988], [3.385, 8.026, 14.998], [5.66, 2.138, 12.406], [8.695, 10.26, 18.236], [8.345, 1.57, 12.795], [1.58, 8.347, 16.123], [9.405, 4.504, 13.714], [7.452, 5.666, 13.51], [5.567, 7.009, 17.368], [3.668, 9.452, 13.52], [6.695, 10.043, 19.338], [2.924, 4.426, 14.984], [0.401, 6.692, 14.765], [6.642, 3.973, 14.546], [0.059, 1.097, 12.21], [7.087, 0.989, 15.25], [7.435, 5.378, 11.465]]}, "notes_on_the_results": {"known_limit": "Where our DFT code holds a lanthanide's 4f shell in the core, it uses pslibrary's PAW files with an added f projector. That projector was set by agreement with VASP, so a repeat in VASP isn't wholly independent. "}, "run_times": ["melt and quench of 2 cells with the learned potential PET-MAD, 64 runs (164 atoms): 2,476 to 5,236 s each on 4 vCPUs (AMD EPYC, Intel Xeon).", "r²SCAN relaxation in VASP, 128 runs (164 atoms): 1,748 to 6,874 s each on 16 vCPUs (AMD EPYC, Intel Xeon).", "HSE06 single point in VASP, 4 runs (164 atoms): 1,313 to 2,103 s each on 16 vCPUs (AMD EPYC, Intel Xeon)."]}